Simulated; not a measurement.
{"formula": "In(SH)S", "space_group": "Pmn2_1", "property": "effective masses", "method": {"name": "r²SCAN without spin–orbit coupling or phonons, as the bare bands' conductivity masses, averaged over each edge's carriers at 300 K", "program": "The DFT code and BoltzTraP2 26.3.1", "known_error": "In our tests against HSE06 with spin–orbit coupling, r²SCAN's mean masses were 8% off for the electrons of 12 semiconductors and 13% off for the holes of nine, which were mostly too light."}, "notes": ["A carrier's mass is the harmonic mean over directions.", "The distance to the next band is the least at one k-point, among the states within 0.1 eV of the edge.", "Coordinates of k are in the reciprocal axes of the conventional cell.", "The remaining notes are on the crystal's structure and ground state.", "The gap in r²SCAN is typically 20 to 30% too narrow, by our tests."], "structure": {"cell": {"a": 3.879, "b": 5.805, "c": 6.55}, "sites": [["In", "2a", 0, 0.2183, 0], ["H", "2a", 0, 0.3325, 0.4656], ["S", "2a", 0, 0.0083, 0.6477], ["S", "2a", 0, 0.5163, 0.3323]], "relaxed_in": "r²SCAN", "starting_structure": "a calculated one, made by putting other elements into a structure from the Materials Project or the Crystallography Open Database and relaxing it with the learned potential PET-OMat"}, "values": {"electron_mass_mₑ": 0.22, "electron_masses_by_direction_mₑ": {"along a": 0.2, "along c": 0.2, "along b": 0.27}, "electron_density_of_states_mass_mₑ": 0.21, "effective_density_of_conduction_states_at_300_K_per_cm3": 2.5e+18, "conduction_bottom_at": "Γ", "distance_to_the_next_conduction_band_eV": 2.16, "hole_mass_mₑ": 1.4, "hole_masses_by_direction_mₑ": {"along c": 0.82, "along b": 1.7, "along a": 3.6}, "hole_density_of_states_mass_mₑ": 2.2, "effective_density_of_valence_states_at_300_K_per_cm3": 8.2e+19, "valence_top_at": "near k = (0.05, 0.5, 0)", "distance_to_the_next_valence_band_eV": 0.17}, "ground_state": {"method": "r²SCAN", "program": "dft", "energy_above_hull_meV_per_atom": 18, "magnetic_order": "none"}, "run_times": {"this_property": ["r²SCAN single point with band energies, 3 runs (8 atoms, 60 k-points): from 5 s (bands at 1 k-point) to 12 s (bands at 75 k-points) on 4 vCPUs (Intel Xeon), summing to 27 s.", "r²SCAN single point with band energies, 4 runs (8 atoms, 60 k-points): from 4 s (bands at 250 k-points) to 12 s (bands at 320 k-points) on 16 vCPUs, summing to 33 s.", "BoltzTraP2, band interpolation and Boltzmann transport (8 atoms, 5 bands, 652 irreducible k-points): 25 s on 4 vCPUs (Intel Xeon).", "Together these used 12 vCPU-minutes."]}}